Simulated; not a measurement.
{"formula": "Ba2MgPd3As4", "space_group": "P-4m2", "property": "band gap", "method": {"name": "HSE06, without phonons or spin–orbit coupling", "program": "dft", "known_error": "In our tests HSE06 closed several narrow gaps, of up to 0.3 eV, and an optical one of 0.75 eV. A zero can also be false where the real crystal has a lower symmetry."}, "values": {"band_gap_eV": 0.0}, "structure": {"cell": {"a": 4.523, "c": 10.642}, "sites": [["Ba", "2g", 0, 0.5, 0.2593], ["Mg", "1a", 0, 0, 0], ["Pd", "1b", 0.5, 0.5, 0], ["Pd", "2g", 0, 0.5, 0.611], ["As", "1c", 0.5, 0.5, 0.5], ["As", "1d", 0, 0, 0.5], ["As", "2g", 0, 0.5, 0.8608]], "relaxed_in": "r²SCAN", "starting_structure": "a calculated one from the Alexandria database"}, "ground_state": {"method": "r²SCAN", "program": "dft", "energy_above_hull_meV_per_atom": 33, "band_gap_eV": 0.0, "magnetic_order": "none"}, "run_times": {"this_property": ["HSE06 single point with band energies (10 atoms, 72 k-points, bands at 7 k-points): 47 s on 16 vCPUs (AMD EPYC)."]}}